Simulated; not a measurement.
{"formula": "ZrTiCr2Fe2", "space_group": "Cm", "property": "plasma frequency and Fermi velocity", "method": {"name": "r²SCAN", "program": "The DFT code and BoltzTraP2 26.3.1", "known_error": "In our tests on 28 metals, its plasma frequencies missed the measured ones by 13% in the median and were mostly too high, most of all in the magnets Fe and FeSn, at 1.7 and 2.6 times the measured."}, "notes": ["BoltzTraP2 interpolated the bands from 3541 irreducible k-points. The sums over the Fermi surface are at 300 K, without spin–orbit coupling. The plasma frequency is Drude's, unscreened. All electrons are taken to have one mean free path λ, which isn't calculated. Correlations that make electrons heavier are left out.", "These are the figures of the magnetic order that is given, and can change much with that order.", "The remaining notes are on the crystal's structure and ground state.", "r²SCAN puts the magnetic metals Cr, Fe and Co too low in energy beside many of their compounds, so one that has been made can seem unstable, most of all where that element is among its competing phases.", "r²SCAN can give a metal moments that are too large, or that the real one lacks, and can choose the wrong order."], "values": {"plasma_frequency_eV": 1.57, "rms_fermi_velocity_1e5_m_per_s": 1.63, "resistivity_times_mean_free_path_1e-16_ohm_m2": 36.1, "lowest_plasma_frequency_eV": 0.37, "highest_plasma_frequency_eV": 2.13, "resistivity_times_mean_free_path_along_best_axis_1e-16_ohm_m2": 19.9, "resistivity_times_mean_free_path_along_worst_axis_1e-16_ohm_m2": 410}, "structure": {"cell": {"a": 8.68, "b": 4.983, "c": 7.918, "beta": 89.41}, "sites": [["Zr", "2a", 0, 0, 0], ["Zr", "2a", 0.3344, 0, 0.8672], ["Ti", "2a", -0.0015, 0, 0.3773], ["Ti", "2a", 0.3318, 0, 0.4882], ["Cr", "2a", 0.6668, 0, 0.9225], ["Cr", "2a", 0.6647, 0, 0.4384], ["Cr", "4b", 0.0807, 0.2406, 0.6671], ["Fe", "2a", 0.497, 0, 0.1917], ["Fe", "2a", 0.8346, 0, 0.6701], ["Fe", "4b", 0.2495, 0.247, 0.1916]], "relaxed_in": "r²SCAN", "starting_structure": "a calculated one from the Alexandria database"}, "ground_state": {"method": "r²SCAN", "program": "dft", "energy_above_hull_meV_per_atom": 147, "magnetic_order": "antiferromagnetic"}, "notes_on_the_results": {"notes": ["The plasma frequency is 2.13 eV along b, 1.64 along a and 0.37 along c, with a root mean square of 1.57. On their own k-mesh, these sums have 0.50 states per eV and atom at the Fermi level.", "The resistivity times λ is 19.9 × 10⁻¹⁶ Ω m² along b, 32.7 along a and 410 along c, with a harmonic mean of 36.1."]}, "run_times": {"this_property": ["r²SCAN single point with band energies, 30 runs (24 atoms, 300 k-points, spin-polarised): from 1.9 min (bands at 64 k-points) to 8.2 min (bands at 160 k-points) on 16 vCPUs, summing to 1.9 h.", "BoltzTraP2, band interpolation and Boltzmann transport, 4 runs (24 atoms, 28 bands): from 6 s (64 irreducible k-points) to 12 s (1,236 irreducible k-points) on 4 vCPUs (AMD EPYC), summing to 31 s.", "BoltzTraP2, band interpolation and Boltzmann transport (24 atoms, 28 bands, 3,541 irreducible k-points): 43 s on 32 vCPUs (AMD EPYC).", "Together these used 30 vCPU-hours."]}}